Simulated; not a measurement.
{"formula": "MnCPH6Cl3", "space_group": "P1", "property": "electric field gradients and quadrupole couplings", "method": {"name": "r²SCAN+rVV10", "program": "dft", "known_error": "In our tests on 74 crystals, none a known magnet or with a U, 83 quadrupole couplings lay typically 10% from the measured ones, but small ones can be far off, and in four salts with nearly degenerate d orbitals Fe's Mössbauer splittings were mostly 1.6 to 3 times too large."}, "notes": ["The gradients are for atoms at rest. Vzz is the tensor's principal value of largest size. A coupling is the size of eQVzz/h, for the isotope's tabulated quadrupole moment Q (Stone, IAEA, INDC(NDS)-0833, 2021). A site's number counts its element's sites in the structure's order.", "The gradients are those of the magnetic state, whose order, uneven filling of the orbitals or slight distortion can give a site a gradient or an asymmetry that the structure's symmetry forbids. Where it makes a site's atoms differ, the largest is given. An NQR line leaves out the hyperfine field of that order, which would split it.", "Our tests had no ²H. Where water or a CH₃, NH₃ or NH₄ group turns, a measured coupling is an average, and can be far smaller.", "The remaining notes are on the crystal's structure and ground state.", "Without a U, the gap in r²SCAN+rVV10 of a compound with moments on an open d shell can be several times too narrow.", "r²SCAN+rVV10 can choose the wrong magnetic order, or give one to a crystal that really has none."], "caution": "Some of these results are doubtful; see the notes after them.", "values": {"sites": {"Mn1": {"Vzz_1e21_V_per_m2": -1.26, "asymmetry": 0.6, "isotope": "55Mn", "quadrupole_coupling_size_MHz": 10.1, "highest_NQR_line_MHz": 2.84}, "Mn2": {"Vzz_1e21_V_per_m2": 1.22, "asymmetry": 0.99, "isotope": "55Mn", "quadrupole_coupling_size_MHz": 9.73, "highest_NQR_line_MHz": 2.58}, "C1": {"Vzz_1e21_V_per_m2": 2.05, "asymmetry": 0.16}, "C2": {"Vzz_1e21_V_per_m2": 1.87, "asymmetry": 0.2}, "P1": {"Vzz_1e21_V_per_m2": -0.93, "asymmetry": 0.56}, "P2": {"Vzz_1e21_V_per_m2": 1.09, "asymmetry": 0.28}, "H1": {"Vzz_1e21_V_per_m2": 2.72, "asymmetry": 0.03, "isotope": "2H", "quadrupole_coupling_size_MHz": 0.188, "highest_NQR_line_MHz": 0.142}, "H2": {"Vzz_1e21_V_per_m2": 2.75, "asymmetry": 0.03, "isotope": "2H", "quadrupole_coupling_size_MHz": 0.19, "highest_NQR_line_MHz": 0.144}, "H3": {"Vzz_1e21_V_per_m2": 1.78, "asymmetry": 0.04, "isotope": "2H", "quadrupole_coupling_size_MHz": 0.123, "highest_NQR_line_MHz": 0.094}, "H4": {"Vzz_1e21_V_per_m2": 1.58, "asymmetry": 0.02, "isotope": "2H", "quadrupole_coupling_size_MHz": 0.109, "highest_NQR_line_MHz": 0.082}, "H5": {"Vzz_1e21_V_per_m2": 2.8, "asymmetry": 0.02, "isotope": "2H", "quadrupole_coupling_size_MHz": 0.193, "highest_NQR_line_MHz": 0.146}, "H6": {"Vzz_1e21_V_per_m2": 1.65, "asymmetry": 0.03, "isotope": "2H", "quadrupole_coupling_size_MHz": 0.114, "highest_NQR_line_MHz": 0.086}, "H7": {"Vzz_1e21_V_per_m2": 2.83, "asymmetry": 0.03, "isotope": "2H", "quadrupole_coupling_size_MHz": 0.195, "highest_NQR_line_MHz": 0.148}, "H8": {"Vzz_1e21_V_per_m2": 1.68, "asymmetry": 0.01, "isotope": "2H", "quadrupole_coupling_size_MHz": 0.116, "highest_NQR_line_MHz": 0.087}, "H9": {"Vzz_1e21_V_per_m2": 2.74, "asymmetry": 0.03, "isotope": "2H", "quadrupole_coupling_size_MHz": 0.189, "highest_NQR_line_MHz": 0.143}, "H10": {"Vzz_1e21_V_per_m2": 1.59, "asymmetry": 0.01, "isotope": "2H", "quadrupole_coupling_size_MHz": 0.11, "highest_NQR_line_MHz": 0.083}, "H11": {"Vzz_1e21_V_per_m2": 2.82, "asymmetry": 0.02, "isotope": "2H", "quadrupole_coupling_size_MHz": 0.195, "highest_NQR_line_MHz": 0.147}, "H12": {"Vzz_1e21_V_per_m2": 1.7, "asymmetry": 0.02, "isotope": "2H", "quadrupole_coupling_size_MHz": 0.118, "highest_NQR_line_MHz": 0.089}, "Cl1": {"Vzz_1e21_V_per_m2": -5.89, "asymmetry": 0.73, "Vzz_axis": "at 90° to its shortest bond (to Mn)", "isotope": "35Cl", "quadrupole_coupling_size_MHz": 11.6, "highest_NQR_line_MHz": 6.31}, "Cl2": {"Vzz_1e21_V_per_m2": -6.53, "asymmetry": 0.48, "Vzz_axis": "at 88° to its shortest bond (to Mn)", "isotope": "35Cl", "quadrupole_coupling_size_MHz": 12.9, "highest_NQR_line_MHz": 6.69}, "Cl3": {"Vzz_1e21_V_per_m2": -5.66, "asymmetry": 0.57, "Vzz_axis": "towards a neighbouring H", "isotope": "35Cl", "quadrupole_coupling_size_MHz": 11.2, "highest_NQR_line_MHz": 5.89}, "Cl4": {"Vzz_1e21_V_per_m2": -6.07, "asymmetry": 0.56, "Vzz_axis": "at 88° to its shortest bond (to Mn)", "isotope": "35Cl", "quadrupole_coupling_size_MHz": 12.0, "highest_NQR_line_MHz": 6.31}, "Cl5": {"Vzz_1e21_V_per_m2": -6.14, "asymmetry": 0.54, "Vzz_axis": "at 90° to its shortest bond (to Mn)", "isotope": "35Cl", "quadrupole_coupling_size_MHz": 12.1, "highest_NQR_line_MHz": 6.36}, "Cl6": {"Vzz_1e21_V_per_m2": -4.66, "asymmetry": 0.7, "Vzz_axis": "towards a neighbouring H", "isotope": "35Cl", "quadrupole_coupling_size_MHz": 9.2, "highest_NQR_line_MHz": 4.96}}}, "structure": {"cell": {"a": 6.23, "b": 7.428, "c": 8.407, "alpha": 115.8, "beta": 98.65, "gamma": 93.97}, "sites": [["Mn", "1a", 0, 0, 0], ["Mn", "1a", 0.4977, 0.003, 0.9983], ["C", "1a", 0.1398, 0.3864, 0.7313], ["C", "1a", 0.6356, 0.7861, 0.4577], ["P", "1a", 0.3036, 0.2548, 0.5746], ["P", "1a", 0.7649, 0.636, 0.2793], ["H", "1a", 0.1518, 0.3347, 0.835], ["H", "1a", 0.2006, 0.5476, 0.7924], ["H", "1a", 0.2224, 0.0492, 0.476], ["H", "1a", 0.3175, 0.328, 0.4475], ["H", "1a", 0.4655, 0.7159, 0.4278], ["H", "1a", 0.5174, 0.2688, 0.664], ["H", "1a", 0.6427, 0.9365, 0.4654], ["H", "1a", 0.6506, 0.6028, 0.1104], ["H", "1a", 0.7217, 0.7943, 0.5838], ["H", "1a", 0.7898, 0.4497, 0.2788], ["H", "1a", 0.9702, 0.3567, 0.6602], ["H", "1a", 0.976, 0.7314, 0.2994], ["Cl", "1a", 0.1845, 0.8837, 0.7292], ["Cl", "1a", 0.2635, 0.8355, 0.1284], ["Cl", "1a", 0.3024, 0.3068, 0.1443], ["Cl", "1a", 0.6922, 0.7033, 0.8529], ["Cl", "1a", 0.7453, 0.1895, 0.8957], ["Cl", "1a", 0.8149, 0.1159, 0.2753]], "relaxed_in": "r²SCAN+rVV10", "starting_structure": "a calculated one from the Alexandria database"}, "ground_state": {"method": "r²SCAN+rVV10", "program": "dft", "energy_above_hull_meV_per_atom": 0, "magnetic_order": "antiferromagnetic"}, "notes_on_the_results": {"notes": ["By Löwdin's projections, Cl2's p orbital along the axis of Vzz holds 1.94 electrons, and the two across it 1.86 each on average; Cl4's p orbital along the axis of Vzz holds 1.94 electrons, and the two across it 1.86 each on average; Cl5's p orbital along the axis of Vzz holds 1.95 electrons, and the two across it 1.86 each on average. These counts move charge from anions to cations, so they compare only between sites with like neighbours, and to about 0.03 electron. In our tests an imbalance of under 0.2 electron followed the gradient poorly.", "Where the asymmetry is near 1, Vzz's sign and axis say little.", "The remaining notes are on the crystal's structure and ground state.", "The crystal's relaxation began in space group P1 with 48 atoms in the primitive cell, and ended within 0.03 Å of a smaller cell in that group."]}, "run_times": {"this_property": ["r²SCAN+rVV10 single point with electric field gradients (48 atoms, 72 k-points, spin-polarised): 3.4 min on 16 vCPUs (Intel Xeon).", "r²SCAN+rVV10 single point (48 atoms, 72 k-points, spin-polarised): 3.5 min on 16 vCPUs (Intel Xeon).", "Together these used 1.8 vCPU-hours."]}}